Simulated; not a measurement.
{"material": "amorphous SiO₂/largely crystalline HfO₂ with an oxide layer of 50% Ba and 50% Nb", "family": "dipole layers between amorphous silica and largely crystalline hafnia", "design": {"dopant": "Ba", "codopant": "Nb", "share": 50}, "added_cations_1e14_per_cm2": {"Ba": 3.63, "Nb": 3.63}, "method": "Learned potentials made this structure. NEP89 quenched the two films, and PET-MAD relaxed them, and then, with every mass set to 25 u, melted the middle of the stack at 5000 K, held it at 3200 K for 4.5 ps, cooled it to 1400 K in 9 ps and then to 100 K, and relaxed it. r²SCAN at 500 eV (PAW, Γ point, dipole correction) then relaxed it for up to 12 steps, towards 0.12 eV/Å. Atoms tagged 0 stayed where the potentials put them, and those tagged 2 moved as one body. The undoped stacks' and crystalline oxides' values were calculated beforehand in the DFT code, with the same PAW files. A threshold shift is the vacuum step of a blank, which is the same stack with a layer of HfO₂, less this stack's.", "check_against_measurements": "This method missed its check: for six elements, differences between mean shifts were 0.32 V off, where 0.25 was allowed and predicting no change gives 0.44. That supports a large change's direction, and not its size. The other quantities are unchecked. No measured shift was compared for Ba. No measured shift was compared for Nb.", "limits": "There is no silicon channel, gate metal or fixed charge, and the layer was put at the interface by hand. The potentials have no explicit long-range electrostatics. PET-MAD's energies favour large dipoles more than r²SCAN's do, so it probably exaggerates differences between layers. The slab's free faces can set its gap. The melt's height is fixed by an assumed volume for each oxide, which the added thickness mostly repeats.", "note": "This is one small glass. Its step scatters from glass to glass by 0.6 to 1.2 V, depending on the layer, so only the mean of many is a prediction. A state's shares are as the DFT code divides it among the atoms, and another division would give other shares.", "zero_of_the_shifts": "The blank only adds HfO₂ to HfO₂, which should shift nothing, yet its vacuum step lies 0.26 ± 0.05 V from that of the stack with no layer, for an unknown cause. So the zero of these shifts is unsure by about that much, and those from the blank were mostly more negative than the measured ones.", "threshold_shift_of_all_cells_V": {"mean": -0.804, "standard_error": 0.074, "cells": 128, "mean_from_the_stack_with_no_layer": -0.539}, "r2SCAN": {"vacuum_step_hafnia_less_silica_eV": -1.313, "slab_gap_eV": 3.861, "highest_filled_state_shares": {"O": 0.96, "Si": 0.03, "Hf": 0.0, "Nb": 0.01, "Ba": 0.0}, "lowest_empty_state_shares": {"O": 0.33, "Si": 0.0, "Hf": 0.11, "Nb": 0.53, "Ba": 0.03}, "threshold_shift_V": 0.297, "largest_force_left_eV_per_angstrom": 0.114, "dopants": {"Ba": {"effective_coordination_number": 4.49, "oxygen_bond_angstrom": 2.62, "share_of_its_oxygens_on_Si": 0.37, "share_of_its_oxygens_on_Hf": 0.47}, "Nb": {"effective_coordination_number": 4.4, "oxygen_bond_angstrom": 1.906, "share_of_its_oxygens_on_Si": 0.38, "share_of_its_oxygens_on_Hf": 0.48}}, "Si_O_Si_bridges": 43, "oxygens_on_one_Si": 10, "O_O_bonds": 0}, "structure_from_the_learned_potentials": {"cell_angstrom": [10.5, 10.5, 30.0], "elements": "O Si O O O Si Si Si Si O O Si O O O O Si O O O O O O Si O Si O O O O O Si O O O O Si O O Si O O Si O Si Si O O O Si Si Si Si O Si Si O Si O O O Si Si O O O O O O O O O O Hf O O O Hf Hf Hf O O O Hf O O O O Hf Hf Hf Hf O Hf Hf O O O O O Hf Hf O O O Hf Hf Hf O O O O O O O Hf O O O O O O O Hf O O Hf Hf Hf O O Hf O O O O Hf O O O O O O Hf Nb O O O O Nb Ba O Ba Ba O O Ba Nb O O Nb O O O O O", "tags": "1001110111111100000110001101011101111010101110000101000111010000011100012222111221212111111121221122212122212222111211122112121221112211221122121111111111111111111111", "positions_angstrom": [[5.338, 7.346, 11.43], [4.524, 10.298, 5.918], [1.972, 4.996, 6.464], [3.324, 10.474, 9.993], [4.777, 4.464, 10.847], [9.405, 6.829, 16.66], [3.104, 3.962, 7.035], [0.016, 3.481, 12.915], [5.752, 8.85, 11.169], [0.913, 8.644, 10.296], [0.315, 5.053, 12.669], [0.735, 9.025, 11.864], [4.791, 9.829, 12.077], [7.421, 2.783, 10.243], [4.598, 0.019, 7.556], [3.506, 0.895, 5.255], [0.924, 6.164, 6.93], [7.426, 4.479, 6.312], [9.435, 8.549, 8.628], [1.362, 2.622, 13.026], [7.308, 9.13, 11.598], [1.912, 10.171, 6.86], [0.801, 6.593, 8.499], [9.848, 1.529, 6.263], [9.728, 3.171, 14.309], [10.029, 6.404, 12.221], [3.828, 8.836, 5.694], [7.969, 6.55, 15.854], [4.62, 3.964, 6.368], [8.802, 6.223, 18.092], [2.382, 3.401, 10.686], [10.484, 7.59, 9.468], [3.237, 8.404, 8.213], [7.859, 1.084, 12.211], [8.529, 6.225, 12.855], [2.851, 5.993, 10.823], [3.4, 0.057, 11.625], [7.57, 10.186, 7.512], [9.684, 2.919, 11.64], [2.565, 8.672, 6.739], [9.871, 9.903, 12.078], [9.697, 3.078, 6.669], [8.106, 2.59, 11.674], [5.941, 5.566, 13.206], [7.28, 5.283, 12.373], [2.15, 1.126, 6.138], [9.974, 0.565, 7.576], [9.91, 5.659, 6.546], [6.497, 2.114, 6.899], [3.362, 4.597, 10.099], [7.138, 0.727, 6.328], [8.444, 10.279, 11.422], [8.919, 4.444, 7.018], [8.658, 4.427, 8.636], [4.135, 9.626, 8.841], [7.32, 4.255, 9.55], [5.5, 9.164, 9.597], [2.72, 2.988, 12.217], [6.092, 4.233, 8.514], [2.074, 9.844, 12.278], [2.488, 2.455, 7.034], [8.942, 10.105, 8.394], [6.124, 3.7, 6.97], [1.508, 7.546, 6.256], [8.492, 1.073, 5.483], [9.815, 6.658, 10.624], [8.671, 0.184, 9.88], [0.421, 7.676, 12.748], [3.309, 4.565, 8.5], [6.03, 0.002, 5.382], [0.724, 1.404, 5.406], [7.33, 5.346, 10.744], [3.584, 2.737, 22.927], [5.334, 3.854, 23.208], [0.087, 5.264, 22.726], [5.327, 5.225, 24.677], [3.891, 7.016, 19.569], [7.056, 0.27, 20.585], [7.32, 5.448, 20.683], [7.087, 1.271, 24.318], [7.085, 0.014, 22.736], [8.854, 1.378, 20.898], [1.833, 10.475, 24.69], [5.33, 2.905, 19.427], [7.082, 7.988, 22.918], [5.215, 1.569, 20.941], [1.824, 9.388, 21.164], [6.77, 7.067, 19.636], [1.998, 7.926, 19.696], [3.465, 0.406, 20.629], [0.255, 5.314, 20.524], [0.289, 10.146, 17.344], [3.572, 5.265, 22.726], [8.851, 2.657, 19.272], [8.838, 3.853, 23.211], [8.831, 5.227, 24.678], [1.848, 6.671, 21.208], [5.376, 4.386, 21.032], [8.84, 10.475, 24.688], [5.335, 10.476, 24.691], [5.332, 9.106, 23.218], [3.431, 5.299, 20.615], [3.581, 0.013, 22.734], [6.176, 4.314, 16.328], [0.087, 2.738, 22.929], [3.578, 6.516, 24.312], [1.835, 3.855, 23.214], [0.086, 0.205, 20.606], [0.086, 0.015, 22.73], [0.08, 7.989, 22.922], [5.338, 2.418, 24.737], [1.827, 7.668, 24.741], [6.994, 4.343, 18.943], [5.386, 9.421, 20.893], [3.381, 9.494, 19.165], [3.586, 1.268, 24.318], [4.028, 1.092, 15.744], [8.756, 4.047, 21.026], [4.92, 9.411, 17.159], [1.837, 2.417, 24.745], [5.332, 7.665, 24.74], [9.922, 0.913, 18.714], [0.193, 9.025, 19.213], [7.079, 6.518, 24.307], [6.986, 1.725, 19.094], [7.077, 5.264, 22.722], [5.27, 8.432, 18.96], [8.832, 9.106, 23.214], [0.086, 1.266, 24.318], [1.668, 1.135, 17.238], [1.176, 6.243, 18.886], [8.677, 8.092, 19.321], [7.088, 2.739, 22.924], [8.828, 7.668, 24.738], [7.172, 9.458, 18.899], [1.871, 4.111, 21.092], [1.83, 9.106, 23.215], [3.58, 7.988, 22.927], [1.731, 1.316, 20.451], [3.808, 4.175, 18.957], [1.831, 5.226, 24.688], [8.836, 2.418, 24.744], [8.732, 9.329, 21.003], [0.08, 6.52, 24.311], [8.887, 1.982, 15.556], [9.764, 0.352, 15.74], [4.066, 1.421, 18.65], [10.448, 3.83, 19.186], [5.566, 6.926, 17.302], [6.87, 5.637, 17.28], [2.668, 7.015, 15.854], [9.089, 6.608, 20.68], [5.328, 2.901, 14.328], [1.638, 3.702, 17.52], [0.248, 6.281, 16.06], [8.876, 2.882, 17.133], [6.933, 9.207, 15.632], [3.44, 0.257, 17.198], [3.436, 4.154, 13.086], [7.476, 3.658, 12.739], [4.204, 6.009, 12.243], [3.409, 6.968, 13.532], [2.033, 9.196, 16.901], [9.335, 8.452, 17.097], [7.243, 1.345, 15.182], [3.563, 1.573, 12.21]]}, "structure_after_r2SCAN": {"cell_angstrom": [10.5, 10.5, 30.0], "elements": "O Si O O O Si Si Si Si O O Si O O O O Si O O O O O O Si O Si O O O O O Si O O O O Si O O Si O O Si O Si Si O O O Si Si Si Si O Si Si O Si O O O Si Si O O O O O O O O O O Hf O O O Hf Hf Hf O O O Hf O O O O Hf Hf Hf Hf O Hf Hf O O O O O Hf Hf O O O Hf Hf Hf O O O O O O O Hf O O O O O O O Hf O O Hf Hf Hf O O Hf O O O O Hf O O O O O O Hf Nb O O O O Nb Ba O Ba Ba O O Ba Nb O O Nb O O O O O", "tags": "1001110111111100000110001101011101111010101110000101000111010000011100012222111221212111111121221122212122212222111211122112121221112211221122121111111111111111111111", "positions_angstrom": [[5.363, 7.275, 11.462], [4.524, 10.298, 5.918], [1.972, 4.996, 6.464], [3.32, 10.466, 9.989], [4.81, 4.374, 10.842], [9.608, 6.698, 16.745], [3.104, 3.962, 7.035], [0.042, 3.395, 12.882], [5.746, 8.776, 11.152], [0.904, 8.623, 10.301], [0.294, 4.969, 12.589], [0.722, 8.98, 11.871], [4.775, 9.748, 12.052], [7.453, 2.749, 10.213], [4.598, 0.019, 7.556], [3.506, 0.895, 5.255], [0.924, 6.164, 6.93], [7.426, 4.479, 6.312], [9.435, 8.549, 8.628], [1.408, 2.572, 13.017], [7.306, 9.073, 11.551], [1.912, 10.171, 6.86], [0.801, 6.593, 8.499], [9.848, 1.529, 6.263], [9.777, 3.089, 14.289], [10.035, 6.351, 12.194], [3.828, 8.836, 5.694], [8.184, 6.444, 15.917], [4.62, 3.964, 6.368], [8.982, 6.082, 18.164], [2.429, 3.333, 10.69], [10.474, 7.582, 9.463], [3.237, 8.404, 8.213], [7.828, 1.036, 12.188], [8.545, 6.19, 12.849], [2.891, 5.914, 10.86], [3.396, -0.003, 11.62], [7.57, 10.186, 7.512], [9.744, 2.767, 11.613], [2.565, 8.672, 6.739], [9.844, 9.841, 12.097], [9.697, 3.078, 6.669], [8.155, 2.523, 11.631], [5.979, 5.45, 13.209], [7.319, 5.225, 12.367], [2.15, 1.126, 6.138], [9.974, 0.565, 7.576], [9.91, 5.659, 6.546], [6.497, 2.114, 6.899], [3.398, 4.536, 10.101], [7.138, 0.727, 6.328], [8.43, 10.228, 11.412], [8.919, 4.444, 7.018], [8.658, 4.427, 8.636], [4.135, 9.626, 8.841], [7.323, 4.231, 9.546], [5.48, 9.1, 9.584], [2.774, 2.923, 12.221], [6.092, 4.233, 8.514], [2.057, 9.812, 12.276], [2.488, 2.455, 7.034], [8.942, 10.105, 8.394], [6.124, 3.7, 6.97], [1.508, 7.546, 6.256], [8.492, 1.073, 5.483], [9.803, 6.64, 10.607], [8.688, 0.171, 9.886], [0.431, 7.614, 12.736], [3.309, 4.565, 8.5], [6.03, 0.002, 5.382], [0.724, 1.404, 5.406], [7.339, 5.313, 10.742], [3.827, 2.622, 23.008], [5.577, 3.738, 23.29], [0.33, 5.148, 22.808], [5.57, 5.109, 24.758], [4.116, 6.879, 19.683], [7.309, 0.144, 20.663], [7.553, 5.32, 20.758], [7.33, 1.155, 24.399], [7.328, -0.101, 22.817], [9.107, 1.255, 20.972], [2.076, 10.359, 24.771], [5.572, 2.762, 19.499], [7.324, 7.872, 23.0], [5.463, 1.437, 21.012], [2.07, 9.267, 21.246], [7.012, 7.015, 19.867], [2.227, 7.804, 19.771], [3.726, 0.264, 20.715], [0.492, 5.209, 20.603], [0.527, 10.036, 17.425], [3.815, 5.149, 22.808], [9.108, 2.546, 19.358], [9.081, 3.737, 23.292], [9.074, 5.112, 24.76], [2.071, 6.543, 21.276], [5.619, 4.243, 21.116], [9.082, 10.36, 24.769], [5.578, 10.36, 24.772], [5.575, 8.99, 23.3], [3.679, 5.157, 20.706], [3.824, -0.102, 22.816], [6.382, 4.139, 16.267], [0.33, 2.622, 23.01], [3.821, 6.4, 24.393], [2.078, 3.74, 23.296], [0.351, 0.097, 20.688], [0.329, -0.1, 22.812], [0.323, 7.874, 23.003], [5.581, 2.302, 24.819], [2.07, 7.553, 24.823], [7.185, 4.242, 18.995], [5.624, 9.305, 20.985], [3.634, 9.358, 19.253], [3.828, 1.153, 24.399], [4.326, 0.798, 15.771], [8.987, 3.922, 21.102], [5.136, 9.163, 17.25], [2.08, 2.302, 24.826], [5.575, 7.55, 24.821], [10.224, 0.847, 18.79], [0.431, 8.943, 19.303], [7.322, 6.403, 24.388], [7.245, 1.606, 19.176], [7.32, 5.148, 22.804], [5.511, 8.261, 19.077], [9.075, 8.99, 23.296], [0.329, 1.151, 24.4], [1.94, 0.972, 17.254], [1.376, 6.155, 18.946], [8.908, 7.966, 19.415], [7.331, 2.623, 23.005], [9.071, 7.552, 24.82], [7.415, 9.34, 18.941], [2.111, 3.992, 21.175], [2.073, 8.99, 23.296], [3.823, 7.873, 23.009], [2.002, 1.191, 20.522], [4.039, 4.028, 19.054], [2.074, 5.11, 24.77], [9.078, 2.303, 24.826], [8.962, 9.212, 21.08], [0.323, 6.404, 24.393], [9.072, 1.928, 15.636], [9.927, 0.286, 15.879], [4.34, 1.27, 18.684], [10.691, 3.725, 19.269], [5.806, 6.677, 17.492], [7.101, 5.417, 17.272], [2.864, 6.845, 15.986], [9.337, 6.476, 20.753], [5.482, 2.696, 14.246], [1.909, 3.496, 17.66], [0.446, 6.149, 16.134], [9.099, 2.832, 17.212], [7.269, 9.202, 15.892], [3.701, 0.059, 17.263], [3.518, 4.044, 13.12], [7.572, 3.608, 12.7], [4.238, 5.916, 12.278], [3.444, 6.833, 13.59], [2.25, 9.015, 17.031], [9.58, 8.315, 17.203], [7.427, 1.295, 15.293], [3.599, 1.499, 12.226]]}, "run_times": ["melt and quench of 2 cells with the learned potential PET-MAD, 64 runs (166 atoms): 2,887 to 5,037 s each on 4 vCPUs (AMD EPYC, Intel Xeon).", "r²SCAN relaxation, 128 runs (166 atoms): 111 to 1,310 s each on 16 vCPUs (AMD EPYC, Intel Xeon).", "HSE06 single point, 4 runs (166 atoms): 377 to 458 s each on 16 vCPUs (AMD EPYC)."]}